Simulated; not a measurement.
{"formula": "V6InGa", "space_group": "Pm-3", "property": "electric field gradients and quadrupole couplings", "method": {"name": "r²SCAN", "program": "dft", "known_error": "In our tests on 74 crystals, none a known magnet or with a U, 83 quadrupole couplings lay typically 10% from the measured ones, but small ones can be far off, and in four salts with nearly degenerate d orbitals Fe's Mössbauer splittings were mostly 1.6 to 3 times too large."}, "notes": ["The gradients are for atoms at rest. Vzz is the tensor's principal value of largest size. A coupling is the size of eQVzz/h, for the isotope's tabulated quadrupole moment Q (Stone, IAEA, INDC(NDS)-0833, 2021).", "Spin–orbit coupling is left out, which can move the gradients at and beside In. In our tests it moved some heavy elements' by next to nothing, and Bi's in Bi₂Se₃ by over half.", "The gradients are those of the magnetic state, whose order, uneven filling of the orbitals or slight distortion can give a site a gradient or an asymmetry that the structure's symmetry forbids. Where it makes a site's atoms differ, the largest is given. An NQR line leaves out the hyperfine field of that order, which would split it.", "The remaining notes are on the crystal's structure and ground state.", "r²SCAN can give a metal moments that are too large, or that the real one lacks, and can choose the wrong order."], "caution": "Some of these results are doubtful; see the notes after them.", "structure": {"cell": {"a": 4.932}, "sites": [["V", "6f", 0.2573, 0, 0.5], ["In", "1a", 0, 0, 0], ["Ga", "1b", 0.5, 0.5, 0.5]], "relaxed_in": "r²SCAN", "starting_structure": "a guess, made by putting other elements into another crystal's structure, and relaxing or resizing it with learned potentials"}, "values": {"sites": {"V": {"Vzz_1e21_V_per_m2": -1.33, "asymmetry": 0.16, "Vzz_axis": "at 59° to its shortest bond (to V)", "isotope": "51V", "quadrupole_coupling_size_MHz": 1.67, "highest_NQR_line_MHz": 0.358}, "In": {"Vzz_1e21_V_per_m2": 1.24, "asymmetry": 0.0, "isotope": "115In", "quadrupole_coupling_size_MHz": 23.2, "highest_NQR_line_MHz": 3.87}, "Ga": {"Vzz_1e21_V_per_m2": 1.09, "asymmetry": 0.0, "isotope": "69Ga", "quadrupole_coupling_size_MHz": 4.49, "highest_NQR_line_MHz": 2.24}}}, "ground_state": {"method": "r²SCAN", "program": "dft", "energy_above_hull_meV_per_atom": 65, "magnetic_order": "antiferromagnetic"}, "notes_on_the_results": {"notes": ["By Löwdin's projections, V's d orbitals hold 3.95 electrons, and dxy + dx²−y² − (dxz + dyz)/2 − dz² is −0.06, with z along the axis of Vzz. These counts move charge from anions to cations, so they compare only between sites with like neighbours, and to about 0.03 electron. A positive imbalance makes Vzz more positive, but uneven p orbitals, which aren't counted, often outweigh it.", "At In and Ga, a coarser mesh of k-points may change the gradient by up to a quarter, or by 0.04 × 10²¹ V/m² where it is small.", "The remaining notes are on the crystal's structure and ground state.", "In its magnetic order, a distortion strains the crystal by up to 0.9% and shifts atoms by up to 0.05 Å, which is averaged out in the structure that is given."]}, "run_times": {"this_property": ["r²SCAN single point with electric field gradients, 2 runs (8 atoms, spin-polarised): 47 s (1,458 k-points) and 91 s (3,456 k-points) on 16 vCPUs (AMD EPYC).", "r²SCAN single point (8 atoms, 686 k-points, spin-polarised): 83 s on 16 vCPUs (Intel Xeon).", "Together these used 59 vCPU-minutes."]}}